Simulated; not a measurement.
{"formula": "Ca2Ni4AsP3", "space_group": "P-4m2", "property": "band gap", "method": {"name": "HSE06, without phonons or spin–orbit coupling", "program": "dft", "known_error": "In our tests HSE06 closed several narrow gaps, of up to 0.3 eV, and an optical one of 0.75 eV. A zero can also be false where the real crystal has a lower symmetry."}, "structure": {"cell": {"a": 3.986, "c": 9.294}, "sites": [["Ca", "2g", 0, 0.5, 0.2468], ["Ni", "1a", 0, 0, 0], ["Ni", "1b", 0.5, 0.5, 0], ["Ni", "2g", 0, 0.5, 0.627], ["As", "1c", 0.5, 0.5, 0.5], ["P", "1d", 0, 0, 0.5], ["P", "2g", 0, 0.5, 0.871]], "relaxed_in": "r²SCAN", "starting_structure": "a calculated one from the Alexandria database"}, "values": {"band_gap_eV": 0.0}, "ground_state": {"method": "r²SCAN", "program": "dft", "energy_above_hull_meV_per_atom": 70, "band_gap_eV": 0.0, "magnetic_order": "none"}, "run_times": {"this_property": ["HSE06 single point with band energies (10 atoms, 147 k-points, bands at 6 k-points): 39 s on 16 vCPUs (AMD EPYC)."]}}